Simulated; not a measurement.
{"formula": "LiMn2(PO4)2", "space_group": "P2_1", "property": "magnetic ground state among collinear orders", "method": {"name": "r²SCAN+U (U = 1.7 eV on Mn)", "program": "dft", "known_error": "On oxides and halides with a U in our tests, it told rightly whether a magnet has a net moment or is an antiferromagnet in 158 of 184, missed measured ordered moments by 0.3 μB on average, and gave an order to 10 of 11 that really have none. Its competing phases and elements may have used any of our builds. Put on one zero, their energies agreed within 0.13 meV per atom in nine of ten, but about one magnetic run in fifty ended in another state."}, "notes": ["The moments are spins alone, and a site's is that within a sphere whose radius is about 0.4 of its atom's shortest bond.", "A label such as Mn1 counts that element's sites, in the structure's order.", "In our tests on oxides, the gap in r²SCAN with a U missed measured ones by 0.5 eV on average, and was about as often too wide as too narrow."], "caution": "Some of these results are doubtful; see the notes after them.", "structure": {"cell": {"a": 4.821, "b": 10.015, "c": 6.053, "beta": 90.38}, "sites": [["Li", "2a", 0.2466, 0, 0.2123], ["Mn", "2a", 0.211, 0.7101, 0.0045], ["Mn", "2a", 0.3084, 0.2761, 0.4955], ["P", "2a", 0.1621, 0.5892, 0.502], ["P", "2a", 0.3284, 0.3948, 0.9958], ["O", "2a", 0.0148, 0.388, 0.9818], ["O", "2a", 0.0118, 0.6461, 0.7083], ["O", "2a", 0.0257, 0.6642, 0.3092], ["O", "2a", 0.0968, 0.4383, 0.4936], ["O", "2a", 0.4399, 0.537, 1.0007], ["O", "2a", 0.4498, 0.3117, 0.191], ["O", "2a", 0.474, 0.3269, 0.7915], ["O", "2a", 0.4781, 0.6099, 0.5147]], "relaxed_in": "r²SCAN+U (U = 1.7 eV on Mn)", "starting_structure": "a calculated one from the Materials Project"}, "values": {"magnetic_order": "antiferromagnetic", "kind_of_order_is_decided_in_this_method": true, "net_moment_μB_per_formula_unit": 0.0, "site_moments_μB": {"Mn1": [4.07, -4.07], "Mn2": [3.53, -3.53]}, "list_of_orders": [{"order": "the ground state's order (spins opposed in none of the Mn1–Mn2 pairs at 3.87 Å, none at 3.89 Å, all at 3.96 Å and all at 3.98 Å)", "energy_meV_per_magnetic_atom": -4.9}, {"order": "parallel spins", "energy_meV_per_magnetic_atom": 0}, {"order": "spins opposed in all of the Mn1–Mn2 pairs at 3.87 Å, all at 3.89 Å, all at 3.96 Å and all at 3.98 Å", "energy_meV_per_magnetic_atom": 9.3}, {"order": "spins opposed in half of the Mn1–Mn2 pairs at 3.87 Å, none at 3.89 Å, half at 3.96 Å and none at 3.98 Å", "energy_meV_per_magnetic_atom": 9.6}]}, "ground_state": {"method": "r²SCAN+U", "program": "dft", "energy_above_hull_meV_per_atom": 15}, "notes_on_the_results": {"notes": ["By their coarse meshes of k-points, the list's energies can be several meV off.", "Spins are parallel out to 3.88 Å, and opposed in all of the Mn1–Mn2 pairs at 3.97 Å and in all at 4.00 Å. The spins form (100) layers 2.3 to 2.5 Å apart, two up and two down.", "This is the lowest state found from 18 collinear starts. The list's distances and energies, per Mn, are from rougher runs with fewer k-points, on the structure relaxed from parallel spins. With the two compared states relaxed and with the full k-points, this state lies 6.6 meV per Mn below parallel spins. The list leaves out further states, from +10.3 up.", "The electrons with a U may settle in several states, and this is the lowest that a search found in this cell."]}}